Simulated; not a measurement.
{"formula": "Na6AtBr5", "space_group": "C2/m", "property": "electric field gradients and quadrupole couplings", "method": {"name": "r²SCAN+rVV10", "program": "dft", "known_error": "In our tests on 74 crystals, 83 quadrupole couplings of various elements lay typically 10% from the measured ones, and within 25% four times in five, though small ones can be far off."}, "notes": ["The gradients are for atoms at rest. Vzz is the tensor's principal value of largest size. A coupling is the size of eQVzz/h, for the isotope's tabulated quadrupole moment Q (Stone, IAEA, INDC(NDS)-0833, 2021). A site's number counts its element's sites in the structure's order.", "Spin–orbit coupling is left out, which can move the gradients at and beside At. In our tests it moved some heavy elements' by next to nothing, and Bi's in Bi₂Se₃ by over half.", "We haven't compared a gradient at At with measurement, so the known error doesn't cover it.", "The remaining notes are on the crystal's structure and ground state.", "Nearly all the compounds of At from which the hull is built are copies of like elements' compounds, so a missing competing phase is likelier than usual.", "Spin–orbit coupling, left out unless a result names it, is strong in At. In our r²SCAN tests it raised four astatides' formation energies by 0.2 eV per At atom, lowered KAtF₄'s by as much, and narrowed the astatides' gaps by up to 0.9 eV.", "The gap in r²SCAN+rVV10 is typically 20 to 30% too narrow, by our tests.", "With spin–orbit coupling a gap in r²SCAN+rVV10 is usually too narrow, so it needn't be nearer the real one than the gap without."], "caution": "Some of these results are doubtful; see the notes after them.", "structure": {"cell": {"a": 7.388, "b": 12.788, "c": 7.378, "beta": 109.54}, "sites": [["Na", "4i", 0.2645, 0, 0.7408], ["Na", "8j", 0.2382, 0.3241, 0.7429], ["At", "2a", 0, 0, 0], ["Br", "2d", 0, 0.5, 0.5], ["Br", "4g", 0, 0.3335, 0], ["Br", "4h", 0, 0.165, 0.5]], "relaxed_in": "r²SCAN+rVV10", "starting_structure": "a guess, made by putting other elements into another crystal's structure, with its cell estimated from like compounds, by learned potentials and a fit to DFT's volumes"}, "values": {"sites": {"Na1": {"Vzz_1e21_V_per_m2": -0.27, "asymmetry": 0.19, "isotope": "23Na", "quadrupole_coupling_size_MHz": 0.689, "highest_NQR_line_MHz": 0.347}, "Na2": {"Vzz_1e21_V_per_m2": -0.28, "asymmetry": 0.07, "isotope": "23Na", "quadrupole_coupling_size_MHz": 0.707, "highest_NQR_line_MHz": 0.354}, "At": {"Vzz_1e21_V_per_m2": -1.0, "asymmetry": 0.43}, "Br1": {"Vzz_1e21_V_per_m2": -2.7, "asymmetry": 0.67, "Vzz_axis": "at 88° to its shortest bond (to Na)", "isotope": "79Br", "quadrupole_coupling_size_MHz": 20.1, "highest_NQR_line_MHz": 10.8}, "Br2": {"Vzz_1e21_V_per_m2": 2.26, "asymmetry": 0.05, "Vzz_axis": "at 53° to its shortest bond (to Na)", "isotope": "79Br", "quadrupole_coupling_size_MHz": 16.8, "highest_NQR_line_MHz": 8.43}, "Br3": {"Vzz_1e21_V_per_m2": -1.68, "asymmetry": 0.91, "Vzz_axis": "at 62° to its shortest bond (to Na)", "isotope": "79Br", "quadrupole_coupling_size_MHz": 12.5, "highest_NQR_line_MHz": 7.08}}}, "ground_state": {"method": "r²SCAN+rVV10", "program": "dft", "energy_above_hull_meV_per_atom": 16, "magnetic_order": "none"}, "notes_on_the_results": {"notes": ["By Löwdin's projections, Br1's p orbital along the axis of Vzz holds 1.93 electrons, and the two across it 1.91 each on average; Br2's p orbital along the axis of Vzz holds 1.91 electrons, and the two across it 1.92 each on average; Br3's p orbital along the axis of Vzz holds 1.92 electrons, and the two across it 1.91 each on average. These counts move charge from anions to cations, so they compare only between sites with like neighbours, and to about 0.03 electron. In our tests an imbalance of under 0.2 electron followed the gradient poorly.", "Where the asymmetry is near 1, Vzz's sign and axis say little."]}, "run_times": {"this_property": ["r²SCAN+rVV10 single point with electric field gradients (12 atoms, 5×5×5 k-mesh): 9 s on 16 vCPUs (Intel Xeon).", "r²SCAN+rVV10 single point (12 atoms, 5×5×5 k-mesh): 18 s on 16 vCPUs (Intel Xeon).", "Together these used 7.2 vCPU-minutes."]}}